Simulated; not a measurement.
{"series": "The residual resistivity of WC (WC type) with Cl on sites of C", "what_changes": "their number", "about": "These values are gathered from the members' own records, and the series may have further members that aren't given here. A pair of members is compared in the methods that have both. The methods disagree on it if two put it in opposite orders, each by more than any stated margin, and it's otherwise too close to tell if one is within that margin. Signs are counted likewise. A percentage is null where the mean size is within the margin. Agreement between methods doesn't show that they're right.", "quantities": [{"quantity": "the residual resistivity, in µΩ·cm", "methods_and_checks": ["The Kubo–Greenwood formula on plane-wave DFT in VASP, with our own extrapolation from an added scattering rate η to none, in three random supercells of about 200 sites, with their atoms at rest after relaxations by a learned potential and then PBEsol. The cells' scatter leaves a value unsure by several per cent or more, in all the methods alike, so close members' order is unsure. We didn't calculate whether a crystal would hold so much disorder. We compared about 680 of our results with about 3 defects for each 100 sites, in PBEsol, with the dilute limit by another method and program, which they needn't match exactly. In hosts with ample carriers, about 530 defects with no spin gave a median of 0.99 times that limit, with four fifths between 0.78 and 1.22 times, and all between 0.3 and 2.5. Another 70 weak scatterers, whose limit is under 5 µΩ·cm, gave 0.8 to 2.3 times, and 34 that were run with spin 0.2 to 1.9. In semimetals and other hosts with few carriers, 46 gave 0.1 to 3.3 times. That leaves out the cases that we call unresolved and ten whose guests lay in another place, and no larger amount was compared. The functionals share these errors, so their spread is no bound on them. This method narrowly passed its lab check on crystals. r²SCAN (or PBEsol, for three with moments) was off by a factor of 1.32 on average, where our limit for passing is 1.35, against the measured residual resistivities of 21 crystals with 2 to 26% of vacancies or solutes. It gave 0.6 to 1.3 times the measured value, but 3.5 times for one nitride whose perfect crystal is unstable. It put in the right order all ten pairs that differ only in amount, and whose measured values differ by over 20%. None had interstitials or exchanged atoms, and none was of NiAl, TiN, Ru, Mo, Rh or Ir."], "members": [{"member": "2.9 for each 100 of all its sites, which is 6% of its C sites", "note": "In r²SCAN, PBEsol and LDA the cells differ so much that the value is over 15% unsure. In PBEsol and LDA a higher range of η moves the value by over 20%. In r²SCAN, PBEsol and LDA the cells have so few levels near the Fermi level that the extrapolation is doubtful.", "r²SCAN": 64.6, "PBEsol": 60.3, "LDA": 59.6}, {"member": "5.9 for each 100 of all its sites, which is 12% of its C sites", "note": "In r²SCAN, PBEsol and LDA the cells differ so much that the value is over 15% unsure.", "r²SCAN": 97.2, "PBEsol": 94.3, "LDA": 94.5}, {"member": "11.8 for each 100 of all its sites, which is 24% of its C sites", "r²SCAN": 116.0, "PBEsol": 112.0, "LDA": 112.0}], "agreement": {"margin": 2.0, "all methods": {"on_each_member's_sign": {"agree": 3, "disagree": 0}, "on_each_pair's_order": {"agree": 3, "disagree": 0}}, "PBEsol against r²SCAN": {"on_each_member's_sign": {"agree": 3, "disagree": 0}, "on_each_pair's_order": {"agree": 3, "disagree": 0}, "mean_difference": -3.73, "mean_absolute_difference_as_percent_of_the_mean_size": 4.0, "mean_absolute_difference_in_changes_between_members_as_percent_of_their_mean_size": 2.7}, "LDA against r²SCAN": {"on_each_member's_sign": {"agree": 3, "disagree": 0}, "on_each_pair's_order": {"agree": 3, "disagree": 0}, "mean_difference": -3.9, "mean_absolute_difference_as_percent_of_the_mean_size": 4.2, "mean_absolute_difference_in_changes_between_members_as_percent_of_their_mean_size": 4.5}}}]}